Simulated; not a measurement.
{"formula": "C7H19CoN12", "space_group": "P-1", "property": "refractive index and optical absorption", "method": {"name": "r²SCAN+rVV10 by independent particles, moved to HSE06's gap, without excitons, local fields, phonons or spin–orbit coupling", "program": "dft"}, "notes": ["The onsets rest on HSE06's gap, which is too narrow in such crystals, and leave out excitons, which lower a real edge and so take back much of that error, or reverse it. In our two tests, that gap lay 0.3 and 0.4 eV above the measured edge of absorption.", "Coordinates of k are in the reciprocal axes of the conventional cell.", "The remaining notes are on the crystal's structure and ground state.", "r²SCAN makes azides too stable beside N₂. So an azide can seem stable though the real one would release energy by giving off N₂.", "In a crystal of molecules, the gap in r²SCAN+rVV10 was typically 35 to 45% narrower than by G₀W₀ in our tests."], "caution": "Some of these results are doubtful; see the notes after them.", "structure": {"cell": {"a": 8.678, "b": 8.74, "c": 9.406, "alpha": 106.12, "beta": 90.6, "gamma": 105.97}, "sites": [["Co", "2i", 0.1307, 0.2904, 0.2718], ["C", "2i", 0.2121, 0.9701, 0.2423], ["C", "2i", 0.2974, 0.6566, 0.3812], ["C", "2i", 0.3345, 0.3101, 0.0238], ["C", "2i", 0.3402, 0.0157, 0.1416], ["C", "2i", 0.4256, 0.6408, 0.2758], ["C", "2i", 0.4358, 0.1969, 0.1983], ["C", "2i", 0.4735, 0.4839, 0.2618], ["N", "2i", 0.0086, 0.2381, 0.0791], ["N", "2i", 0.0706, 0.7199, 0.6333], ["N", "2i", 0.0811, 0.6848, 0.9379], ["N", "2i", 0.0834, 0.0478, 0.232], ["N", "2i", 0.1103, 0.2287, 0.648], ["N", "2i", 0.1456, 0.5286, 0.3138], ["N", "2i", 0.1697, 0.6152, 0.9612], ["N", "2i", 0.1743, 0.2759, 0.5546], ["N", "2i", 0.1848, 0.8402, 0.679], ["N", "2i", 0.2466, 0.328, 0.4621], ["N", "2i", 0.2973, 0.9539, 0.7177], ["N", "2i", 0.3522, 0.3212, 0.1833], ["H", "2i", -0.0009, 0.0077, 0.2988], ["H", "2i", 0.0273, -0.0052, 0.1266], ["H", "2i", 0.0584, 0.545, 0.3834], ["H", "2i", 0.1115, 0.5499, 0.2185], ["H", "2i", 0.1577, 0.8358, 0.214], ["H", "2i", 0.2641, 0.0142, 0.3579], ["H", "2i", 0.2595, 0.1878, 0.9601], ["H", "2i", 0.2784, 0.7794, 0.4065], ["H", "2i", 0.2789, 0.4019, 0.0074], ["H", "2i", 0.2875, 0.9825, 0.027], ["H", "2i", 0.3297, 0.6366, 0.4856], ["H", "2i", 0.3839, 0.6479, 0.1683], ["H", "2i", 0.4253, 0.9439, 0.1406], ["H", "2i", 0.454, 0.3309, 0.9835], ["H", "2i", 0.4174, 0.5123, 0.7967], ["H", "2i", 0.472, 0.2258, 0.3164], ["H", "2i", 0.4542, 0.7796, 0.8584], ["H", "2i", 0.4663, 0.2539, 0.6829], ["H", "2i", 0.5024, 0.4788, 0.3731]], "relaxed_in": "r²SCAN+rVV10", "starting_structure": "a measured one from the Crystallography Open Database"}, "values": {"refractive_index_at_long_wavelengths": 1.8, "electronic_permittivity": 3.24, "refractive_index_at_589_nm": 1.85, "refractive_index_at_589_nm_by_polarisation": {"at 49° from b": 1.71, "at 38° from a": 1.9, "at 54° from c": 1.93}, "birefringence_at_long_wavelengths": 0.185, "birefringence_at_589_nm": 0.213, "abbe_number": 21, "onset_of_direct_absorption_at_1_per_μm_eV": 3.62, "onset_above_band_gap_eV": 0.04, "onset_of_direct_absorption_at_10_per_μm_eV": 4.44, "direct_absorption_at_589_nm_per_μm": 0, "efficiency_of_an_ideal_solar_cell_0.5_μm_thick_by_direct_absorption_percent": 0.7}, "ground_state": {"method": "r²SCAN+rVV10", "program": "dft", "energy_above_hull_meV_per_atom": 235, "magnetic_order": "none"}, "notes_on_the_results": {"notes": ["The shift to HSE06's gap, of 1.49 eV, is probably set by d or f levels. It would then be false for the other transitions, and this spectrum far from the real one.", "Every transition is moved up by 1.49 eV, which makes the least direct gap 3.60 eV, as in HSE06. The band gap in HSE06 is 3.57 eV, and without phonons nothing is absorbed between the two.", "The transition across r²SCAN+rVV10's least direct gap, at a point near k = (0.07, 0.2, −0.53), is forbidden or nearly so: its Kane energy 2|p|²/m is under 0.01 eV. The first transition at that point whose mean Kane energy is 1 eV or more lies 1.01 eV higher.", "Some polarisation reaches 1 per μm at 3.60 eV, and at 4.07 eV all of them do, a spread of 0.47 eV. The first polarisation lies at 29° from a and the last at 35° from a, 53° apart. In between, the strongest absorption falls back to 0.00 per μm, at 3.93 eV.", "Up to 11 eV, the mean ε₂, smoothed by 0.1 eV, has 7 peaks, of which the lowest in energy and the most prominent are 0.34 at 3.7 eV, 2.9 at 4.6 eV, 2.2 at 5.5 eV and 4.2 at 6.8 eV.", "If this gap lies between the filled and the empty d levels of Co, HSE06 may overstate it, since in pyrite it sets such levels over 1 eV farther apart than GW does (Zhang and Jiang, 2021, Front. Chem. 9, 747972). The onsets would then be too high, and the index too low.", "The remaining notes are on the crystal's structure and ground state.", "Its volume ends 6% smaller than in the measured structure from which it began. The calculation leaves out thermal and zero-point expansion."], "on_the_method": {"known_error": "In our test on pyrite, in which so large a shift was set by d levels, this method put the edge of absorption over 1 eV too high."}}, "run_times": {"this_property": ["HSE06 single point with band energies (78 atoms, 18 k-points, bands at 7 k-points): 54 s on 32 vCPUs (Intel Xeon).", "r²SCAN+rVV10 single point with independent-particle optics (78 atoms, 36 k-points, 305 bands, k·p interpolation between the k-points): 80 s on 16 vCPUs (Intel Xeon).", "r²SCAN+rVV10 single point with independent-particle optics (78 atoms, 36 k-points, 1 k-point for the optics, 108 empty bands): 46 s on 16 vCPUs (AMD EPYC).", "Together these used 62 vCPU-minutes."]}}